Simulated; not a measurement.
{"formula": "Sr2CuZn4Ga3", "space_group": "P-4m2", "property": "plasma frequency and Fermi velocity", "method": {"name": "r²SCAN", "program": "The DFT code and BoltzTraP2 26.3.1", "known_error": "In our tests on 28 metals, its plasma frequencies missed the measured ones by 13% in the median and were mostly too high, most of all in the magnets Fe and FeSn, at 1.7 and 2.6 times the measured."}, "notes": ["BoltzTraP2 interpolated the bands from 660 irreducible k-points. The sums over the Fermi surface are at 300 K, without spin–orbit coupling. The plasma frequency is Drude's, unscreened. All electrons are taken to have one mean free path λ, which isn't calculated. Correlations that make electrons heavier are left out."], "structure": {"cell": {"a": 4.361, "c": 10.41}, "sites": [["Sr", "2g", 0, 0.5, 0.247], ["Cu", "1a", 0, 0, 0], ["Zn", "1c", 0.5, 0.5, 0.5], ["Zn", "1d", 0, 0, 0.5], ["Zn", "2g", 0, 0.5, 0.8804], ["Ga", "1b", 0.5, 0.5, 0], ["Ga", "2g", 0, 0.5, 0.6337]], "relaxed_in": "r²SCAN", "starting_structure": "a calculated one from the Alexandria database"}, "values": {"plasma_frequency_eV": 4.94, "rms_fermi_velocity_1e5_m_per_s": 6.78, "resistivity_times_mean_free_path_1e-16_ohm_m2": 15.2, "lowest_plasma_frequency_eV": 4.16, "highest_plasma_frequency_eV": 5.28, "resistivity_times_mean_free_path_along_best_axis_1e-16_ohm_m2": 13.2, "resistivity_times_mean_free_path_along_worst_axis_1e-16_ohm_m2": 22.2}, "ground_state": {"method": "r²SCAN", "program": "dft", "energy_above_hull_meV_per_atom": 54, "magnetic_order": "none"}, "notes_on_the_results": {"notes": ["The plasma frequency is 5.28 eV in the ab plane and 4.16 along c, with a root mean square of 4.94. On their own k-mesh, these sums have 0.40 states per eV and atom at the Fermi level.", "The resistivity times λ is 13.2 × 10⁻¹⁶ Ω m² in the ab plane and 22.2 along c, with a harmonic mean of 15.2."]}, "run_times": {"this_property": ["r²SCAN single point with band energies (10 atoms, 256 k-points, bands at 50 k-points): 29 s on 4 vCPUs (AMD EPYC).", "r²SCAN single point with band energies, 6 runs (10 atoms, 256 k-points): from 15 s (bands at 115 k-points) to 35 s (bands at 320 k-points) on 16 vCPUs (AMD EPYC), summing to 2.6 min.", "BoltzTraP2, band interpolation and Boltzmann transport, 4 runs (10 atoms, 6 bands): from 7 s (50 irreducible k-points) to 11 s (660 irreducible k-points) on 4 vCPUs (AMD EPYC), summing to 34 s.", "Together these used 46 vCPU-minutes."]}}